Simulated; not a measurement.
{"formula": "Ti5CuBi3", "space_group": "P6_3/mcm", "property": "Bader charges", "method": {"name": "r²SCAN, with Bader's analysis of the density", "program": "our DFT code", "known_error": "In our tests on over 100 crystals, our DFT code's and VASP's mean charges of an element differed by 0.01 e in the median, and by about 0.3 e at most, in perchlorates, where our DFT code's match a calculation with all the electrons."}, "notes": ["Sites are numbered by element in the order of the structure's list, and are given only where an element's atoms differ by 0.05 e or more.", "A Bader charge is not an oxidation state: in a salt it's usually smaller, and in an alloy it also counts how the atoms share the space.", "Our own script averages the atoms' charges, and gives any maximum of the density on a bond between two like atoms of a non-metal or metalloid to those atoms.", "Electrons between the atoms, as in an electride, count as an atom's unless the density has a maximum there.", "The values leave out spin–orbit coupling."], "structure": {"cell": {"a": 8.339, "c": 5.584}, "sites": [["Ti", "4d", "1/3", "2/3", 0], ["Ti", "6g", 0.2623, 0, 0.25], ["Cu", "2b", 0, 0, 0], ["Bi", "6g", 0.6171, 0, 0.25]], "relaxed_in": "r²SCAN", "starting_structure": "a calculated one from the Materials Project"}, "values": {"mean_charges_e": {"Ti": 1.05, "Cu": -1.1, "Bi": -1.39}, "charges_of_unlike_sites_e": {"Ti1": 0.87, "Ti2": 1.17}, "mean_basin_volumes_Å3": {"Ti": 12.5, "Cu": 17.8, "Bi": 29.3}}, "ground_state": {"method": "r²SCAN", "program": "our DFT code", "energy_above_hull_meV_per_atom": 16, "magnetic_order": "none"}, "run_times": {"this_property": ["Our DFT code, r²SCAN single point with Bader charges (18 atoms, 324 k-points): 69 s on 4 vCPUs (Intel Xeon)."]}}